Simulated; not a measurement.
{"formula": "Hf3Zr3FeSn2", "space_group": "P-62m", "property": "electric field gradients and quadrupole couplings", "method": {"name": "r²SCAN", "program": "dft", "known_error": "In our tests on 74 crystals, none a known magnet or with a U, 83 quadrupole couplings lay typically 10% from the measured ones, but small ones can be far off, and in four salts with nearly degenerate d orbitals Fe's Mössbauer splittings were mostly 1.6 to 3 times too large."}, "notes": ["The gradients are for atoms at rest. Vzz is the tensor's principal value of largest size. A coupling is the size of eQVzz/h, for the isotope's tabulated quadrupole moment Q (Stone, IAEA, INDC(NDS)-0833, 2021).", "Spin–orbit coupling is left out, which can move the gradients at and beside Hf and Sn. In our tests it moved some heavy elements' by next to nothing, and Bi's in Bi₂Se₃ by over half.", "The gradients are those of the magnetic state, whose order, uneven filling of the orbitals or slight distortion can give a site a gradient or an asymmetry that the structure's symmetry forbids. Where it makes a site's atoms differ, the largest is given. An NQR line leaves out the hyperfine field of that order, which would split it.", "The remaining notes are on the crystal's structure and ground state.", "r²SCAN puts the magnetic metals Cr, Fe and Co too low in energy beside many of their compounds, so one that has been made can seem unstable, most of all where that element is among its competing phases.", "r²SCAN can give a metal moments that are too large, or that the real one lacks, and can choose the wrong order."], "caution": "Some of these results are doubtful; see the notes after them.", "structure": {"cell": {"a": 7.998, "c": 3.428}, "sites": [["Hf", "3f", 0.3878, 0, 0], ["Zr", "3g", 0.7542, 0, 0.5], ["Fe", "1a", 0, 0, 0], ["Sn", "2d", "1/3", "2/3", 0.5]], "relaxed_in": "r²SCAN", "starting_structure": "a calculated one from the Open Quantum Materials Database"}, "values": {"sites": {"Hf": {"Vzz_1e21_V_per_m2": 17.0, "asymmetry": 0.52, "Vzz_axis": "at right angles to c", "isotope": "177Hf", "quadrupole_coupling_size_MHz": 1387, "highest_NQR_line_MHz": 289}, "Zr": {"Vzz_1e21_V_per_m2": -4.67, "asymmetry": 0.08, "isotope": "91Zr", "quadrupole_coupling_size_MHz": 19.9, "highest_NQR_line_MHz": 5.95}, "Fe": {"Vzz_1e21_V_per_m2": 8.06, "asymmetry": 0.0}, "Sn": {"Vzz_1e21_V_per_m2": 17.0, "asymmetry": 0.0}}}, "ground_state": {"method": "r²SCAN", "program": "dft", "energy_above_hull_meV_per_atom": 92, "magnetic_order": "ferromagnetic", "kind_of_order_is_decided_in_this_method": false}, "notes_on_the_results": {"notes": ["At Zr, Fe and Sn, a coarser mesh of k-points may change the gradient by up to a quarter, or by 0.04 × 10²¹ V/m² where it is small.", "The remaining notes are on the crystal's structure and ground state.", "The magnetic order is undecided, since the lowest states are too close to rank with confidence."]}, "run_times": {"this_property": ["r²SCAN single point with electric field gradients, 2 runs (9 atoms, spin-polarised): 1.7 min (1,216 k-points) and 5.6 min (2,904 k-points) on 16 vCPUs (Intel Xeon)."]}}